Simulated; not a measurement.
{"case": "Bi in place of Ge at the interface of GaAs on Ge(001)", "method": "The results below are calculated by density functional theory, and not measured. Each follows the name of its functional. The learned potential PET-MAD relaxed 104 starting structures. From its lowest and displacements of the best, r²SCAN in our DFT code (PAW, 500 eV, Gaussian smearing of 0.1 eV) relaxed 13 to 0.02 eV/Å on a shifted 3×3 k-mesh, and gave the listed sites' values on 7×7. The cell keeps the clean superlattice's size. HSE06, also in our DFT code, ran on the whole cell at r²SCAN's structures. Its value is its difference from r²SCAN on 2×2, added to r²SCAN's. Taking that on 2×2 with another shift instead moves the energies and shifts that are given by up to 0.03 eV. Band edges are the bulk crystal's in the same functional, placed in the cell by the potential at its atoms. For the lower density, only each region's lowest site, and any undistorted rival of a distorted one, were relaxed again by r²SCAN in a wider cell, with spin where they had it and values on 4×4. The meshes leave a change of under about 0.03 eV between the densities unresolved. A site has spin only where a moment is given. Nothing has spin–orbit coupling.", "check_against_measurements": "Eight partition energies, of B, P and As between Si or Ge and SiGe and of Be and Zn at junctions on GaAs and InP, were compared with values worked out from measured concentrations, after scaling to the measured alloy where that differed. r²SCAN had the preferred side right in all eight and missed them by 0.05 eV (root mean square), and HSE06 by 0.07 eV, against 0.12 eV for guessing no preference. Arsenic was tested only against Ge, and the values on Si are means over two ordered alloys, of which that with 25% Ge gave P no preference. No measurement tested the segregation energies to the interface itself, the shifts, the offsets, any interstitial, any other dopant or host, or any other sort of junction.", "numerical_checks": "In 13 cases at such junctions, r²SCAN single points in VASP came within 0.02 eV of our DFT code's for one segregation energy each and any shift, and a finer k-mesh moved those by up to 0.02 eV. A longer search found no lower site for that energy. In eight more, with Li, Na, Cu, Br, Tl, Pb, Sc and Cd, r²SCAN in VASP came within 0.03 eV.", "limits": "This is one ordered interface at 0 K, with one dopant atom in each cell. It has no steps, dislocations, vacancies, clusters or second phases, which can dominate a real sample, and nothing tests whether so much of the dopant would dissolve.", "interface": "Calculated figures here are r²SCAN's, unless another method is named. The cell is a coherent (001) superlattice of 28 Å of Ge and 28 Å of GaAs, in the diamond and zinc-blende structures, at r²SCAN's lattice constant of Ge (a = 5.676 Å). The GaAs is stretched by 0.2% in the plane. Each interface has one plane of Ge and Ga in a chequered pattern, between a plane of Ge and one of As, which keeps it neutral. In r²SCAN the clean cell has a gap of only 0.23 eV on a k-mesh through Γ, so a small shift of the bands can move charge between the layers. The atoms and the period were relaxed in r²SCAN from the ideal lattice's sites. No other arrangement was tried, and there are no dislocations.", "definitions": "The segregation energy is that of the cell with Bi on the lowest site found at the interface, less that with it on the lowest found in one side's interior, both in place of Ge. It is negative where the dopant prefers the interface, which reaches from about 3.5 Å under the boundary to 3.6 Å over it. The boundary is the height at which Ge, below, meets GaAs. The energies in sites count from that lowest site at the interface. Every cell is neutral and has one dopant, so in an interior too the dopants form a sheet. Its carriers can pass to the other side, 1 to 2 nm away, so that reference isn't a bulk crystal's at a set Fermi level. The shift is the rise that the dopant gives to the bands of GaAs against those of Ge, from the electrostatic potential at each side's deep atoms, followed along its slope to the boundary. Only one of the cell's two interfaces is doped. An offset is the edge of GaAs less that of Ge. Bi was also tried as an interstitial, with DFT only where the potential put that near the lowest. Sites that replace different atoms are compared at the chemical potentials that the crystals Ge and GaAs set. It wasn't tried in place of Ga or As, where it may lie lower.", "dopant_density_in_1e14_per_cm2": 1.55, "segregation_energy_eV": {"from the interior of Ge": {"r2SCAN": -0.12, "HSE06": -0.06}}, "band_offset_shift_eV": {"r2SCAN": null, "HSE06": null}, "lowest_site_at_the_interface": {"relaxed_in": "r2SCAN", "place": "the first atomic layer of Ge", "sort": "in place of Ge", "height_over_the_boundary_A": 0.1, "neighbours": "2 Ge at 2.71 to 2.72 Å and 2 As at 2.76 Å", "replaces_atom": 79}, "band_offsets_eV": {"r2SCAN": {"clean": {"valence": -0.75, "conduction": -0.16}}, "HSE06": {"clean": {"valence": -0.8, "conduction": -0.23}}}, "at_a_lower_density_in_r2SCAN": {"dopant_density_in_1e14_per_cm2": 0.78, "segregation_energy_eV": {"from the interior of Ge": 0.0}, "band_offset_shift_eV": null, "neighbours_at_the_interface": "2 Ge at 2.71 Å and 2 As at 2.76 Å"}, "sites": [{"relaxed_in": "r2SCAN", "place": "the interior of Ge", "sort": "in place of Ge", "height_over_the_boundary_A": -15.6, "neighbours": "4 Ge at 2.71 to 2.72 Å", "replaces_atom": 33, "counts_as_the_interface": false, "energy_eV": {"r2SCAN": 0.12, "HSE06": 0.06}}, {"relaxed_in": "r2SCAN", "place": "the seventh atomic layer of Ge", "sort": "in place of Ge", "height_over_the_boundary_A": -8.5, "neighbours": "4 Ge at 2.71 to 2.72 Å", "replaces_atom": 53, "counts_as_the_interface": false, "energy_eV": {"r2SCAN": 0.11}}, {"relaxed_in": "r2SCAN", "place": "the third atomic layer of Ge", "sort": "in place of Ge", "height_over_the_boundary_A": -2.8, "neighbours": "4 Ge at 2.71 to 2.72 Å", "replaces_atom": 69, "counts_as_the_interface": true, "energy_eV": {"r2SCAN": 0.07, "HSE06": 0.02}, "band_offset_shift_eV": {"r2SCAN": null, "HSE06": null}}, {"relaxed_in": "r2SCAN", "place": "the second atomic layer of Ge", "sort": "in place of Ge", "height_over_the_boundary_A": -1.4, "neighbours": "1 Ga at 2.67 Å and 3 Ge at 2.69 Å", "replaces_atom": 73, "counts_as_the_interface": true, "energy_eV": {"r2SCAN": 0.09}, "band_offset_shift_eV": {"r2SCAN": null}}, {"relaxed_in": "r2SCAN", "place": "the first atomic layer of Ge", "sort": "in place of Ge", "height_over_the_boundary_A": 0.1, "neighbours": "2 Ge at 2.71 to 2.72 Å and 2 As at 2.76 Å", "replaces_atom": 79, "counts_as_the_interface": true, "energy_eV": {"r2SCAN": 0.0, "HSE06": 0.0}, "band_offset_shift_eV": {"r2SCAN": null, "HSE06": null}}], "change_in_an_electrons_potential_energy": {"about": "In r²SCAN, with the dopant on that lowest site: the median over the other atoms in slices of 4 Å, against the deep atoms of Ge.", "height_over_the_boundary_A": [-25, -22, -18, -14, -10, -6, -2, 2, 6, 10, 14, 18, 22, 26, 28], "eV": [0.02, 0.02, 0.01, 0.0, -0.02, -0.04, -0.09, -0.05, -0.02, 0.0, 0.01, 0.02, 0.02, 0.02, 0.02]}, "why_null": ["For r²SCAN's shift, HSE06's shift, the lower density's shift and a shift in sites: the doped cell has a partly filled band or bent bands, so that the shift depends on where it's read."], "structures": {"about": "Cartesian positions in Å, both relaxed in r²SCAN. The doped one has the lowest site at the interface, and began from PET-MAD's relaxed structure. Atoms count from 1.", "cell": [[8.0271, 0.0, 0.0], [0.0, 8.0271, 0.0], [0.0, 0.0, 56.6825]], "boundary_z": 27.61, "clean": ["Ge 1.981 0.001 0.694", "Ge 5.995 4.014 0.694", "Ge 6.045 0.001 0.694", "Ge 2.031 4.014 0.694", "Ge 2.006 2.007 2.114", "Ge 6.020 6.021 2.114", "Ge 2.006 6.021 2.114", "Ge 6.020 2.007 2.114", "Ge 4.013 2.020 3.535", "Ge -0.001 6.034 3.535", "Ge 4.013 6.009 3.535", "Ge -0.001 1.995 3.535", "Ge -0.001 0.001 4.963", "Ge 4.013 4.015 4.963", "Ge 4.013 0.001 4.942", "Ge -0.001 4.015 4.942", "Ge 2.011 0.001 6.373", "Ge 6.024 4.015 6.373", "Ge 6.015 0.001 6.373", "Ge 2.001 4.015 6.373", "Ge 2.006 2.008 7.792", "Ge 6.020 6.022 7.792", "Ge 2.006 6.022 7.792", "Ge 6.020 2.008 7.792", "Ge 4.013 2.010 9.212", "Ge -0.001 6.024 9.212", "Ge 4.013 6.020 9.212", "Ge -0.001 2.007 9.212", "Ge -0.001 0.002 10.633", "Ge 4.013 4.015 10.633", "Ge 4.013 0.002 10.630", "Ge -0.001 4.015 10.630", "Ge 2.006 0.002 12.051", "Ge 6.020 4.015 12.051", "Ge 6.019 0.002 12.051", "Ge 2.005 4.015 12.052", "Ge 2.006 2.009 13.471", "Ge 6.019 6.022 13.471", "Ge 2.006 6.022 13.471", "Ge 6.019 2.009 13.471", "Ge 4.013 2.008 14.891", "Ge -0.001 6.021 14.891", "Ge 4.013 6.023 14.891", "Ge -0.001 2.009 14.891", "Ge -0.001 0.002 16.309", "Ge 4.013 4.015 16.309", "Ge 4.013 0.002 16.312", "Ge -0.001 4.015 16.312", "Ge 2.004 0.002 17.730", "Ge 6.017 4.015 17.730", "Ge 6.021 0.002 17.730", "Ge 2.008 4.015 17.730", "Ge 2.006 2.008 19.150", "Ge 6.019 6.022 19.150", "Ge 2.006 6.022 19.150", "Ge 6.019 2.008 19.150", "Ge 4.013 2.003 20.569", "Ge -0.001 6.017 20.569", "Ge 4.013 6.026 20.569", "Ge -0.001 2.013 20.569", "Ge -0.001 0.001 21.979", "Ge 4.013 4.015 21.979", "Ge 4.012 0.001 22.000", "Ge -0.001 4.015 22.000", "Ge 1.993 0.001 23.407", "Ge 6.007 4.014 23.407", "Ge 6.032 0.001 23.407", "Ge 2.018 4.014 23.407", "Ge 2.006 2.007 24.828", "Ge 6.019 6.021 24.828", "Ge 2.006 6.021 24.828", "Ge 6.019 2.007 24.828", "Ge 4.012 2.032 26.247", "Ge -0.001 6.046 26.247", "Ge 4.012 5.996 26.247", "Ge -0.001 1.982 26.247", "Ga -0.001 0.000 27.627", "Ga 4.013 4.014 27.627", "Ge 4.013 0.000 27.606", "Ge -0.001 4.014 27.606", "As 2.015 0.000 29.082", "As 6.029 4.013 29.082", "As 6.010 0.000 29.082", "As 1.997 4.013 29.082", "Ga 2.006 2.007 30.497", "Ga 6.020 6.020 30.497", "Ga 2.006 6.020 30.497", "Ga 6.019 2.006 30.497", "As 4.013 2.020 31.912", "As -0.001 6.034 31.912", "As 4.013 6.005 31.911", "As -0.001 1.992 31.912", "Ga -0.001 -0.001 33.339", "Ga 4.013 4.013 33.339", "Ga 4.013 -0.001 33.315", "Ga -0.001 4.013 33.315", "As 2.012 -0.001 34.741", "As 6.025 4.013 34.741", "As 6.014 -0.001 34.741", "As 2.001 4.013 34.741", "Ga 2.006 2.006 36.155", "Ga 6.020 6.019 36.155", "Ga 2.006 6.019 36.155", "Ga 6.020 2.006 36.155", "As 4.013 2.007 37.570", "As -0.001 6.021 37.570", "As 4.013 6.017 37.570", "As -0.001 2.004 37.570", "Ga 0.000 -0.001 38.985", "Ga 4.013 4.012 38.985", "Ga 4.013 -0.001 38.982", "Ga 0.000 4.012 38.982", "As 2.007 -0.001 40.398", "As 6.020 4.012 40.398", "As 6.019 -0.001 40.398", "As 2.006 4.012 40.398", "Ga 2.007 2.005 41.812", "Ga 6.020 6.019 41.812", "Ga 2.007 6.019 41.812", "Ga 6.020 2.005 41.812", "As 4.013 2.005 43.226", "As 0.000 6.018 43.226", "As 4.013 6.019 43.226", "As 0.000 2.006 43.226", "Ga 0.000 -0.001 44.639", "Ga 4.013 4.012 44.639", "Ga 4.013 -0.002 44.641", "Ga 0.000 4.012 44.641", "As 2.005 -0.001 46.054", "As 6.019 4.012 46.054", "As 6.022 -0.001 46.054", "As 2.008 4.012 46.054", "Ga 2.007 2.005 47.468", "Ga 6.020 6.019 47.468", "Ga 2.007 6.019 47.468", "Ga 6.020 2.005 47.468", "As 4.013 2.000 48.882", "As 0.000 6.014 48.882", "As 4.013 6.025 48.882", "As 0.000 2.011 48.882", "Ga 0.000 -0.001 50.284", "Ga 4.013 4.013 50.284", "Ga 4.013 -0.001 50.309", "Ga 0.000 4.013 50.309", "As 1.992 -0.001 51.712", "As 6.006 4.013 51.712", "As 6.034 -0.001 51.712", "As 2.021 4.013 51.712", "Ga 2.006 2.006 53.127", "Ga 6.020 6.020 53.127", "Ga 2.006 6.020 53.127", "Ga 6.020 2.006 53.127", "As 4.013 1.998 54.542", "As 0.000 6.011 54.542", "As 4.013 6.029 54.542", "As 0.000 2.016 54.542", "Ga 0.000 0.000 55.997", "Ga 4.013 4.014 55.997", "Ge 4.013 0.000 56.018", "Ge 0.000 4.014 56.018"], "doped": ["Ge 1.973 0.001 0.698", "Ge 5.987 4.014 0.698", "Ge 6.038 0.001 0.698", "Ge 2.024 4.014 0.697", "Ge 1.999 2.008 2.112", "Ge 6.013 6.021 2.112", "Ge 1.999 6.021 2.112", "Ge 6.013 2.007 2.112", "Ge 4.006 2.021 3.528", "Ge -0.008 6.034 3.528", "Ge 4.006 6.010 3.527", "Ge -0.008 1.997 3.528", "Ge -0.007 0.002 4.951", "Ge 4.007 4.015 4.951", "Ge 4.007 0.002 4.930", "Ge -0.007 4.016 4.931", "Ge 2.005 0.003 6.355", "Ge 6.018 4.017 6.356", "Ge 6.009 0.003 6.355", "Ge 1.996 4.017 6.356", "Ge 2.002 2.009 7.770", "Ge 6.014 6.024 7.770", "Ge 2.002 6.024 7.770", "Ge 6.014 2.010 7.770", "Ge 4.008 2.012 9.185", "Ge -0.006 6.027 9.183", "Ge 4.008 6.023 9.185", "Ge -0.006 2.008 9.183", "Ge -0.005 0.004 10.601", "Ge 4.009 4.018 10.601", "Ge 4.009 0.004 10.600", "Ge -0.005 4.018 10.594", "Ge 2.002 0.005 12.016", "Ge 6.018 4.018 12.011", "Ge 6.016 0.005 12.016", "Ge 1.999 4.018 12.011", "Ge 2.001 2.014 13.428", "Ge 6.019 6.023 13.428", "Ge 2.001 6.023 13.428", "Ge 6.019 2.014 13.428", "Ge 4.010 2.015 14.838", "Ge -0.004 6.023 14.847", "Ge 4.010 6.021 14.838", "Ge -0.004 2.013 14.847", "Ge -0.003 0.004 16.259", "Ge 4.011 4.018 16.259", "Ge 4.011 0.004 16.242", "Ge -0.003 4.018 16.268", "Ge 2.012 0.003 17.663", "Ge 6.013 4.017 17.681", "Ge 6.009 0.003 17.663", "Ge 2.009 4.017 17.681", "Ge 2.013 2.001 19.087", "Ge 6.011 6.033 19.087", "Ge 2.013 6.033 19.087", "Ge 6.010 2.001 19.087", "Ge 4.012 2.003 20.519", "Ge -0.002 6.036 20.484", "Ge 4.012 6.028 20.519", "Ge -0.002 1.995 20.483", "Ge 0.000 0.002 21.922", "Ge 4.013 4.016 21.928", "Ge 4.013 0.002 21.955", "Ge -0.001 4.015 21.863", "Ge 1.990 0.001 23.362", "Ge 6.048 4.014 23.303", "Ge 6.036 0.001 23.362", "Ge 1.978 4.014 23.302", "Ge 1.977 2.036 24.751", "Ge 6.052 5.993 24.751", "Ge 1.977 5.992 24.751", "Ge 6.052 2.036 24.752", "Ge 4.015 2.167 26.090", "Ge 0.001 6.032 26.226", "Ge 4.014 5.858 26.088", "Ge 0.002 1.996 26.225", "Ga 0.003 0.001 27.594", "Ga 4.016 4.013 27.637", "Bi 4.016 -0.002 27.724", "Ge 0.003 4.014 27.615", "As 1.740 0.001 29.292", "As 6.037 4.014 29.106", "As 6.293 0.000 29.292", "As 1.995 4.014 29.106", "Ga 1.957 2.045 30.596", "Ga 6.079 5.984 30.596", "Ga 1.957 5.984 30.596", "Ga 6.079 2.045 30.595", "As 4.019 2.022 31.948", "As 0.005 5.977 32.063", "As 4.018 6.007 31.948", "As 0.005 2.051 32.063", "Ga 0.005 0.001 33.413", "Ga 4.019 4.014 33.391", "Ga 4.019 0.001 33.364", "Ga 0.005 4.014 33.504", "As 2.026 0.001 34.806", "As 5.998 4.015 34.848", "As 6.013 0.001 34.806", "As 2.040 4.014 34.848", "Ga 2.026 1.998 36.236", "Ga 6.011 6.031 36.236", "Ga 2.026 6.031 36.236", "Ga 6.011 1.998 36.236", "As 4.019 1.999 37.659", "As 0.005 6.026 37.631", "As 4.019 6.031 37.659", "As 0.005 2.003 37.631", "Ga 0.004 0.001 39.048", "Ga 4.017 4.015 39.055", "Ga 4.017 0.001 39.073", "Ga 0.004 4.015 39.039", "As 2.004 0.001 40.468", "As 6.028 4.015 40.458", "As 6.030 0.001 40.468", "As 2.007 4.015 40.458", "Ga 2.005 2.010 41.872", "Ga 6.025 6.019 41.872", "Ga 2.005 6.019 41.872", "Ga 6.025 2.010 41.871", "As 4.015 2.008 43.277", "As 0.001 6.018 43.284", "As 4.015 6.020 43.277", "As 0.001 2.010 43.284", "Ga -0.001 0.001 44.688", "Ga 4.012 4.014 44.687", "Ga 4.012 0.000 44.687", "Ga -0.001 4.014 44.695", "As 2.005 0.000 46.097", "As 6.016 4.013 46.100", "As 6.020 0.000 46.097", "As 2.008 4.013 46.100", "Ga 2.004 2.006 47.507", "Ga 6.016 6.021 47.507", "Ga 2.004 6.021 47.507", "Ga 6.016 2.006 47.507", "As 4.009 2.000 48.917", "As -0.004 6.015 48.916", "As 4.009 6.026 48.917", "As -0.004 2.011 48.916", "Ga -0.006 -0.001 50.313", "Ga 4.007 4.013 50.313", "Ga 4.007 -0.001 50.339", "Ga -0.006 4.013 50.338", "As 1.986 -0.001 51.737", "As 6.000 4.013 51.736", "As 6.029 -0.001 51.737", "As 2.015 4.013 51.736", "Ga 1.999 2.006 53.145", "Ga 6.013 6.019 53.145", "Ga 1.999 6.019 53.145", "Ga 6.013 2.006 53.145", "As 4.006 1.997 54.555", "As -0.008 6.010 54.556", "As 4.006 6.030 54.555", "As -0.008 2.016 54.555", "Ga -0.008 0.000 56.004", "Ga 4.005 4.013 56.004", "Ge 4.006 0.000 56.027", "Ge -0.008 4.013 56.027"]}, "run_times": ["r²SCAN relaxation in our DFT code, 14 runs (160 atoms): 316 to 771 s each on 16 vCPUs (AMD EPYC).", "search of the dopant's sites with the learned potential PET-MAD (160 atoms): 334 s on 16 vCPUs (AMD EPYC).", "r²SCAN single point in our DFT code, 11 runs (160 atoms): 317 to 1,178 s each on 32 vCPUs (AMD EPYC).", "HSE06 single point in our DFT code, 8 runs (160 atoms): 139 to 272 s each on 32 vCPUs (AMD EPYC).", "r²SCAN single point in our DFT code, 8 runs (160 atoms): 106 to 191 s each on 16 vCPUs (AMD EPYC).", "r²SCAN relaxation in our DFT code, 3 runs (320 atoms): 404 to 987 s each on 32 vCPUs (AMD EPYC, Intel Xeon).", "r²SCAN single point in our DFT code, 3 runs (320 atoms): 634 to 812 s each on 60 vCPUs (AMD EPYC, Intel Xeon).", "r²SCAN band edges of a bulk crystal in our DFT code, 4 runs (2 atoms): 4 to 8 s each on 16 vCPUs (AMD EPYC).", "HSE06 band edges of a bulk crystal in our DFT code, 2 runs (2 atoms): 6 to 7 s each on 16 vCPUs (AMD EPYC)."]}